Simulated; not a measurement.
{"formula": "NpSeBr", "space_group": "Pmmn", "property": "refractive index and optical absorption", "method": {"name": "r²SCAN+rVV10 by independent particles, moved to HSE06's gap, without excitons, local fields, phonons or spin–orbit coupling", "program": "dft", "known_error": "We have no test on magnets, and in our tests on 54 other crystals with direct gaps over 1.2 eV, it missed the refractive index measured below the gap by 3% on average."}, "notes": ["Spin–orbit coupling, which is left out, splits a partly filled f shell, and may change the gap and this spectrum markedly.", "The onsets share the error of HSE06's gap. We have no test on such magnets, and in our tests on four magnetic dioxides of actinides HSE06 missed the measured gap by 0.3 eV on average.", "The remaining notes are on the crystal's structure and ground state.", "A partly filled 5f shell has several states in r²SCAN, and a calculation can end in one that is up to 0.1 eV per atom above the lowest, with another gap and another ranking of the magnetic orders.", "The ground state's moments on neptunium are the spins alone, without the orbital moments that spin–orbit coupling brings. The real moments on neptunium, and their order, may be quite different, or they may vanish.", "r²SCAN puts the filled 5f levels of neptunium too high and the empty ones too low, so the real gap may be much wider than r²SCAN's.", "With spin–orbit coupling a gap in r²SCAN+rVV10 is usually too narrow, so it needn't be nearer the real one than the gap without.", "r²SCAN+rVV10 can choose the wrong magnetic order, or give one to a crystal that really has none."], "caution": "Some of these results are doubtful; see the notes after them.", "values": {"refractive_index_at_long_wavelengths": 2.29, "electronic_permittivity": 5.26, "refractive_index_at_589_nm": 2.5, "refractive_index_at_589_nm_by_polarisation": {"along a": 2.56, "along b": 2.65, "along c": 2.27}, "birefringence_at_long_wavelengths": 0.246, "birefringence_at_589_nm": 0.384, "abbe_number": null, "onset_of_direct_absorption_at_1_per_μm_eV": 2.41, "onset_above_band_gap_eV": 0.03, "onset_of_direct_absorption_at_10_per_μm_eV": 2.54, "direct_absorption_at_589_nm_per_μm": 0, "efficiency_of_an_ideal_solar_cell_0.5_μm_thick_by_direct_absorption_percent": 14.1}, "structure": {"origin_choice": 2, "cell": {"a": 4.361, "b": 5.731, "c": 7.815}, "sites": [["Np", "2a", 0.25, 0.25, 0.1619], ["Se", "2b", 0.25, 0.75, 0.0928], ["Br", "2b", 0.25, 0.75, 0.5912]], "relaxed_in": "r²SCAN+rVV10", "starting_structure": "a calculated one from the Alexandria database"}, "ground_state": {"method": "r²SCAN+rVV10", "program": "dft", "energy_above_hull_meV_per_atom": 63, "magnetic_order": "antiferromagnetic", "kind_of_order_is_decided_in_this_method": false}, "notes_on_the_results": {"notes": ["Every transition is moved up by 1.16 eV, which makes the least direct gap 2.38 eV, as in HSE06. That is also its band gap.", "The transition across r²SCAN+rVV10's least direct gap is forbidden or nearly so: its Kane energy 2|p|²/m is under 0.01 eV. The first transition at that point whose mean Kane energy is 1 eV or more lies 2.39 eV higher.", "Some polarisation reaches 1 per μm at 2.40 eV, and at 2.76 eV all of them do, a spread of 0.37 eV. By axis, it is first reached at 2.44 eV along a, 2.40 eV along b and 2.46 eV along c.", "Up to 9 eV, the mean ε₂, smoothed by 0.1 eV, has peaks of 3.0 at 3.7 eV, 5.4 at 5.8 eV and 5.8 at 7.5 eV.", "The mean index rises by 0.2966 from 656 to 486 nm, for an Abbe number of 5.1, which doesn't count, since the crystal absorbs at or near those wavelengths.", "Sunlight (AM1.5G) offers 7.7 mA/cm² above the band gap of 2.38 eV, of which a film 500 nm thick on a mirror, with no reflection at its front, absorbs 7.3. With only the radiative loss of a perfect absorber with that gap, a film's efficiency would be 14.1%.", "In a magnet one shift for all transitions is crude, and those within an ion's own shell, which colour many such crystals, are missing. Its magnetic order, with its orbitals, has less symmetry than the given structure, and so adds to any difference between polarisations. Domains, or warmth, would average that part out. Local fields would lower the index and the absorption most for light polarised perpendicular to its layers. In our tests on four layered semiconductors, that index less the one within the layers was 0.2 to 0.6 too high, so a large birefringence may be half the real one, and a small one many times too small or of the wrong sign. With Np, spin–orbit coupling could lower the edge by anything from almost nothing to about 1.2 eV, and no value from this spectrum is corrected for that. If p, d or f levels of Np form a band edge, spin–orbit coupling mixes them, which can brighten a weak or forbidden transition, though not one that parity forbids, and can shrink the spread between polarisations. r²SCAN+rVV10 misplaces the f levels of Np, so the transitions from or to them are unreliable.", "The order of its spins splits polarisations that the given structure makes alike, so the spread of the onsets is unsure, and the birefringence may owe something to that order.", "The remaining notes are on the crystal's structure and ground state.", "Its orders lie further apart than couplings of spins could put them, mostly by their fillings of the 5f orbitals, so the order is in doubt."]}, "run_times": {"this_property": ["HSE06 single point with band energies, 2 runs (12 atoms, 24 k-points, bands at 5 k-points, spin-polarised): 13 to 24 min each on 16 vCPUs (Intel Xeon).", "PBEsol+U single point, with its SCF unconverged (12 atoms, 8 k-points, spin-polarised): 3.2 min on 4 vCPUs (Intel Xeon).", "PBEsol+U single point, 2 runs (12 atoms, 8 k-points, spin-polarised): 33 s to 2.5 min each on 4 vCPUs (Intel Xeon).", "PBEsol+U search for the lowest filling of the orbitals (12 atoms, 8 k-points, spin-polarised, light settings): 3.7 min on 4 vCPUs (Intel Xeon).", "r²SCAN+rVV10 single point with independent-particle optics, 2 runs (12 atoms, 120 k-points, spin-polarised): 77 s (1 k-point for the optics, 68 empty bands) and 15 min (116 empty bands, k·p interpolation between the k-points) on 16 vCPUs (Intel Xeon).", "Together these used 15 vCPU-hours."]}}